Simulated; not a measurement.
{"formula": "LiBiO2", "space_group": "Ibam", "property": "orbital make-up of the electronic states", "method": {"name": "r²SCAN+rVV10, with Löwdin's projections of the states", "program": "our DFT code", "known_error": "In our tests on 61 crystals, our DFT code and VASP agreed within 0.05 eV on a centre and 1 point on a share nine times in ten, but another choice of orbitals often changes a share by 10 to 60% of itself, and typically moves a centre by 0.1 eV, or by 0.3 for an early metal's d and 0.7 for a metal's p."}, "notes": ["Our DFT code projects the states on free atoms' orbitals, made orthogonal by Löwdin's method, and our own script averages over energy, so counts and shares are approximate.", "A shell's centre is the mean energy of the middle 80% of its filled states, over all its element's atoms, and its marks are the means around their 10% and 90% points. Its count includes its share of the bonds, so a formally empty shell has one too.", "What a shell has below the lowest energy that is counted, as in the 2s bands of N, O and F, is left out, so its count can be short.", "Energies are from the valence-band top, and states are counted down to −12 eV, or −17 for Bi 6s. A shell may have gaps between its marks, so its centre is a mean and needn't be a level. Weight in a distant band can pull a mark far out, and the centre too.", "The shares of the highest filled and the lowest empty state are means over any states that are degenerate with them. Those within 0.3 eV can differ, since a flatter band nearby can outweigh that state.", "The rest of the states lies in shells that aren't named, such as most elements' outer s, or in no orbital, as between the atoms. Most metals' empty p shells aren't projected on, so their neighbours' counts and shares take in part of that weight.", "These states are calculated without spin–orbit coupling, which would split Bi 6p.", "The remaining notes are on the crystal's structure and ground state.", "Without spin–orbit coupling, a wide gap in r²SCAN+rVV10 of an oxide of Bi is typically within about 10% of the measured edge of absorption.", "With spin–orbit coupling a gap in r²SCAN+rVV10 is usually too narrow, so it needn't be nearer the real one than the gap without."], "structure": {"cell": {"a": 5.301, "b": 18.138, "c": 4.658}, "sites": [["Li", "8g", 0, 0.2488, 0.25], ["Bi", "8j", 0.2434, 0.0896, 0], ["O", "8j", 0.153, 0.9167, 0], ["O", "8j", 0.2462, 0.7021, 0]], "relaxed_in": "r²SCAN+rVV10", "starting_structure": "a calculated one from the Materials Project"}, "values": {"filled_shells": {"Bi 6s": {"electrons_per_atom": 1.6, "centre_eV": -8.13, "lower_mark_eV": -9.7, "upper_mark_eV": -1.1}, "Bi 6p": {"electrons_per_atom": 1.5, "centre_eV": -3.04, "lower_mark_eV": -5.1, "upper_mark_eV": -0.8}, "O 2p": {"electrons_per_atom": 5.1, "centre_eV": -1.93, "lower_mark_eV": -4.6, "upper_mark_eV": -0.6}}, "shares_within_0.3_eV_of_the_valence_band_top_percent": {"O 2p": 77, "Bi 6s": 11, "Bi 6p": 8, "the rest": 3}, "shares_within_0.3_eV_of_the_conduction_band_bottom_percent": {"Bi 6p": 66, "O 2p": 16, "Bi 6s": 2, "the rest": 17}, "shares_of_the_highest_filled_state_percent": {"O 2p": 74, "Bi 6s": 15, "Bi 6p": 9, "the rest": 3}, "shares_of_the_lowest_empty_state_percent": {"Bi 6p": 66, "O 2p": 13, "Bi 6s": 3, "the rest": 17}}, "ground_state": {"method": "r²SCAN+rVV10", "program": "our DFT code", "energy_above_hull_meV_per_atom": 0, "magnetic_order": "none"}, "run_times": {"this_property": ["Our DFT code, r²SCAN+rVV10 single point with density of states (16 atoms, 6×6×6 k-mesh, 12×12×12 k-mesh for the density of states): 28 s on 16 vCPUs (AMD EPYC)."]}}